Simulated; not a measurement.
{"material": "monolayer antimonene on W(100)", "family": "contacts to monolayer semiconductors", "design": {"channel": "antimonene", "contact": "W", "face": "(100)"}, "system": "monolayer antimonene on W(100)", "channel": "antimonene", "contact": "W", "contact_structure": "bcc", "contact_face": "(100)", "method": "One unstrained sheet on a slab of the contact, relaxed in r²SCAN+rVV10 by our DFT code, with 0.1 eV of Gaussian smearing, from a structure that the learned potential PET-MAD had chosen and relaxed. The free sheet's HSE06 band edges, with spin–orbit shifts from r²SCAN in VASP, are placed by the electrostatic potential at the sheet's innermost atoms. The values are the cells' weighted mean.", "check_against_measurements": {"summary": "Against published spectra of 18 monolayers on clean conductors (such as those of Bruix et al.), hole barriers were 0.20 eV off (root mean square, and 0.64 at worst), and the change from one channel to another 0.13 eV off, while three monolayer transistors' electron barriers (Xing et al. and Liu et al.) were 0.16 to 0.63 eV under the calculated ones. The change from one contact to another is much less sure: in those spectra it was 0.23 eV off, no better than predicting no change (0.20), and in devices, mostly of thicker flakes that were calculated as one sheet, it was 0.34 eV off against 0.42, a gain that rests on one laboratory's series, with only 5 of 14 large calculated changes measured at half their size or more. One more measured contact gave no result, as its relaxation didn't settle. A later comparison, with one spectrum each of MoSSe, WSSe, PtTe₂, phosphorene, arsenene and PbI₂ (such as that of Sakano et al.), was worse: their hole barriers were 0.38 eV off (0.73 for phosphorene), and a change of channel 0.41 eV, against 0.73 for predicting none. Beyond those, only the dichalcogenides of Mo and W, PtSe₂, InSe and GaSe were compared. The other properties, the metallic compounds and most of the other contacts weren't.", "properties": {"electron barrier": {"bar": "missed, with an error of 0.23 eV in a change of contact in spectra, against 0.20 for predicting no change, though it met the bar in devices and, over all the spectra, for a change of channel", "least_change_taken_as_resolved": "0.45 eV"}, "hole barrier": {"bar": "missed, with an error of 0.23 eV in a change of contact in spectra, against 0.20 for predicting no change, though it met the bar in devices and, over all the spectra, for a change of channel", "least_change_taken_as_resolved": "0.45 eV"}}, "failed": {"a barrier's change between two contacts, against spectra": "an error in a change of 0.23 eV, against a bar of 0.40 and 0.20 for predicting no change, though it beat that against devices"}}, "limits": "This is an ideal, clean and static contact to an undoped sheet, unlike a metal that is evaporated straight onto one. The free sheet's edges are moved rigidly, which leaves out the contact's screening of the gap and the mixing of their states. Barriers read from transistors can be far lower. Only pure Fe, Co and Ni have spin, and no charge density wave is looked for, though a contact's free top layer can relax into one. The sheet can shift one thin slab's work function by up to about 0.3 eV.", "caution": "Some of these results are doubtful; see the notes after them.", "definitions": "The electron barrier is the sheet's conduction edge less the Fermi level, and the hole barrier the Fermi level less its valence edge. The spacing is between the two facing planes of atoms. The work of separation parts the two without letting either relax.", "free_sheet": {"structure": "buckled honeycomb", "lattice_A": [4.071, 4.071], "ionisation_energy_eV": 4.9, "electron_affinity_eV": 3.431}, "values": {"electron_barrier_eV": 1.14, "hole_barrier_eV": 0.33, "work_function_of_slab_underside_eV": 4.22, "vacuum_level_change_on_adding_sheet_eV": 0.27, "rigid_work_of_separation_J_per_m2": 4.522, "spacing_between_outer_planes_A": 1.922}, "cells": [{"contact_thickness": "6 planes", "contact_strains": [0.0098, -0.0223], "area_A2": 157.85, "weight": 0.5, "values": {"electron_barrier_eV": 1.145, "hole_barrier_eV": 0.324, "work_function_of_slab_underside_eV": 4.231, "vacuum_level_change_on_adding_sheet_eV": 0.252, "rigid_work_of_separation_J_per_m2": 4.497, "spacing_between_outer_planes_A": 1.922}, "largest_force_eV_per_A": 0.048, "structure_from_learned_potential": {"cell_A": [[0.0, 7.051, 0.0], [-22.388, -3.525, 0.0], [0.0, 0.0, 26.663]], "symbols": ["Sb", "Sb", "Sb", "Sb", "Sb", "Sb", "Sb", "Sb", "Sb", "Sb", "Sb", "Sb", "Sb", "Sb", "Sb", "Sb", "Sb", "Sb", "Sb", "Sb", "Sb", "Sb", "W", "W", "W", "W", "W", "W", "W", "W", "W", "W", "W", "W", "W", "W", "W", "W", "W", "W", "W", "W", "W", "W", "W", "W", "W", "W", "W", "W", "W", "W", "W", "W", "W", "W", "W", "W", "W", "W", "W", "W", "W", "W", "W", "W", "W", "W", "W", "W", "W", "W", "W", "W", "W", "W", "W", "W", "W", "W", "W", "W", "W", "W", "W", "W", "W", "W", "W", "W", "W", "W", "W", "W", "W", "W", "W", "W", "W", "W", "W", "W", "W", "W", "W", "W", "W", "W", "W", "W", "W", "W", "W", "W", "W", "W", "W", "W"], "positions_A": [[-23.08, 1.509, 16.552], [-20.563, 0.593, 18.08], [-18.17, -0.832, 17.19], [-16.31, 0.407, 19.015], [-19.596, 2.988, 16.863], [-17.823, 4.098, 19.074], [-14.977, -1.234, 16.779], [-11.893, -0.208, 16.448], [-16.621, 2.423, 17.104], [-13.5, 3.078, 16.955], [-8.468, -0.414, 17.158], [-5.959, 2.278, 19.359], [-10.281, 3.74, 16.494], [-7.47, 4.795, 19.25], [-5.064, -0.706, 16.486], [-3.088, 2.707, 19.334], [-6.5, 2.329, 16.476], [-5.107, 6.38, 19.397], [-2.14, 0.747, 16.54], [0.758, 2.025, 16.442], [-3.505, 3.523, 16.461], [-2.498, 5.44, 19.664], [-2.801, 5.707, 14.758], [-1.382, 2.89, 14.806], [0.022, -0.023, 14.732], [-5.575, 4.333, 14.713], [-4.242, 1.462, 14.807], [-8.391, 3.057, 14.668], [-7.048, 0.173, 14.827], [-12.55, 4.624, 14.84], [-11.224, 1.787, 14.701], [-9.745, -1.112, 14.79], [-15.322, 3.302, 14.793], [-14.006, 0.451, 14.759], [-18.102, 2.003, 14.757], [-16.819, -0.884, 14.759], [-20.929, 0.687, 14.83], [-19.53, -2.188, 14.741], [-0.677, 4.947, 13.256], [-21.665, -1.399, 13.266], [-20.267, 2.778, 13.276], [-3.5, 3.595, 13.232], [-2.082, 0.755, 13.262], [-6.274, 2.263, 13.214], [-4.91, -0.573, 13.225], [-10.5, 3.851, 13.236], [-9.119, 1.006, 13.262], [-7.67, 5.148, 13.256], [-13.274, 2.513, 13.242], [-11.905, -0.321, 13.275], [-16.077, 1.195, 13.255], [-14.676, -1.656, 13.267], [-18.899, -0.084, 13.254], [-17.47, 4.063, 13.26], [-20.989, 0.661, 11.617], [-19.59, -2.203, 11.617], [-18.191, 1.983, 11.617], [-1.399, 2.864, 11.617], [-22.388, 3.525, 11.617], [-4.198, 1.542, 11.617], [-2.799, 5.729, 11.617], [-8.396, 3.085, 11.617], [-6.996, 0.22, 11.617], [-5.597, 4.407, 11.617], [-11.194, 1.763, 11.617], [-9.795, -1.102, 11.617], [-13.993, 0.441, 11.617], [-12.594, 4.627, 11.617], [-16.791, -0.881, 11.617], [-15.392, 3.305, 11.617], [-18.89, -0.11, 10.081], [-17.491, 4.076, 10.081], [-16.092, 1.212, 10.081], [-21.689, -1.432, 10.081], [-20.29, 2.754, 10.081], [-2.099, 0.771, 10.081], [-0.7, 4.957, 10.081], [-6.297, 2.314, 10.081], [-4.898, -0.551, 10.081], [-3.498, 3.635, 10.081], [-9.095, 0.992, 10.081], [-7.696, 5.178, 10.081], [-11.894, -0.33, 10.081], [-10.495, 3.856, 10.081], [-14.692, -1.652, 10.081], [-13.293, 2.534, 10.081], [-16.791, -0.881, 8.408], [-15.392, 3.305, 8.408], [-13.993, 0.441, 8.408], [-19.59, -2.203, 8.408], [-18.191, 1.983, 8.408], [0.0, 0.0, 8.408], [-20.989, 0.661, 8.408], [-4.198, 1.542, 8.408], [-2.799, 5.729, 8.408], [-1.399, 2.864, 8.408], [-6.996, 0.22, 8.408], [-5.597, 4.407, 8.408], [-9.795, -1.102, 8.408], [-8.396, 3.085, 8.408], [-12.594, 4.627, 8.408], [-11.194, 1.763, 8.408], [-14.692, -1.652, 7.0], [-13.293, 2.534, 7.0], [-11.894, -0.33, 7.0], [-17.491, 4.076, 7.0], [-16.092, 1.212, 7.0], [-20.29, 2.754, 7.0], [-18.89, -0.11, 7.0], [-2.099, 0.771, 7.0], [-0.7, 4.957, 7.0], [-21.689, -1.432, 7.0], [-4.898, -0.551, 7.0], [-3.498, 3.635, 7.0], [-7.696, 5.178, 7.0], [-6.297, 2.314, 7.0], [-10.495, 3.856, 7.0], [-9.095, 0.992, 7.0]]}, "structure_after_dft": {"cell_A": [[0.0, 7.051, 0.0], [-22.388, -3.525, 0.0], [0.0, 0.0, 26.663]], "symbols": ["Sb", "Sb", "Sb", "Sb", "Sb", "Sb", "Sb", "Sb", "Sb", "Sb", "Sb", "Sb", "Sb", "Sb", "Sb", "Sb", "Sb", "Sb", "Sb", "Sb", "Sb", "Sb", "W", "W", "W", "W", "W", "W", "W", "W", "W", "W", "W", "W", "W", "W", "W", "W", "W", "W", "W", "W", "W", "W", "W", "W", "W", "W", "W", "W", "W", "W", "W", "W", "W", "W", "W", "W", "W", "W", "W", "W", "W", "W", "W", "W", "W", "W", "W", "W", "W", "W", "W", "W", "W", "W", "W", "W", "W", "W", "W", "W", "W", "W", "W", "W", "W", "W", "W", "W", "W", "W", "W", "W", "W", "W", "W", "W", "W", "W", "W", "W", "W", "W", "W", "W", "W", "W", "W", "W", "W", "W", "W", "W", "W", "W", "W", "W"], "positions_A": [[-23.06, 1.454, 16.626], [-20.426, 0.543, 18.058], [-18.304, -0.996, 16.893], [-15.334, -0.628, 19.048], [-19.889, 2.854, 16.52], [-17.396, 4.475, 19.105], [-14.862, -1.521, 16.412], [-11.747, -0.287, 16.639], [-16.63, 2.301, 17.171], [-13.359, 2.443, 16.685], [-8.559, -0.147, 17.14], [-6.259, 2.771, 19.35], [-10.231, 3.721, 16.613], [-7.541, 5.354, 19.411], [-5.149, -0.62, 16.473], [-3.425, 3.055, 19.253], [-6.604, 2.475, 16.473], [-5.134, 6.833, 19.311], [-2.173, 0.705, 16.621], [0.718, 2.005, 16.496], [-3.535, 3.61, 16.418], [-2.579, 5.697, 19.595], [-2.827, 5.729, 14.745], [-1.393, 2.87, 14.778], [-0.011, -0.043, 14.768], [-5.612, 4.386, 14.692], [-4.258, 1.501, 14.782], [-8.438, 3.104, 14.64], [-7.079, 0.222, 14.777], [-12.589, 4.614, 14.848], [-11.213, 1.776, 14.712], [-9.787, -1.113, 14.776], [-15.362, 3.27, 14.824], [-13.967, 0.456, 14.684], [-18.081, 2.01, 14.723], [-16.8, -0.856, 14.644], [-20.928, 0.674, 14.854], [-19.579, -2.164, 14.702], [-0.687, 4.943, 13.271], [-21.687, -1.427, 13.26], [-20.283, 2.749, 13.262], [-3.504, 3.629, 13.236], [-2.103, 0.767, 13.265], [-6.297, 2.3, 13.217], [-4.909, -0.553, 13.232], [-10.513, 3.868, 13.245], [-9.113, 0.995, 13.236], [-7.702, 5.179, 13.229], [-13.285, 2.542, 13.249], [-11.896, -0.337, 13.262], [-16.07, 1.209, 13.223], [-14.683, -1.668, 13.235], [-18.901, -0.078, 13.238], [-17.477, 4.07, 13.237], [-20.989, 0.661, 11.621], [-19.59, -2.203, 11.621], [-18.191, 1.983, 11.621], [-1.399, 2.864, 11.621], [-22.388, 3.525, 11.621], [-4.198, 1.542, 11.621], [-2.799, 5.729, 11.621], [-8.396, 3.085, 11.621], [-6.996, 0.22, 11.621], [-5.597, 4.407, 11.621], [-11.194, 1.763, 11.621], [-9.795, -1.102, 11.621], [-13.993, 0.441, 11.621], [-12.594, 4.627, 11.621], [-16.791, -0.881, 11.621], [-15.392, 3.305, 11.621], [-18.89, -0.11, 10.086], [-17.491, 4.076, 10.086], [-16.092, 1.212, 10.086], [-21.689, -1.432, 10.086], [-20.29, 2.754, 10.086], [-2.099, 0.771, 10.086], [-0.7, 4.957, 10.086], [-6.297, 2.314, 10.086], [-4.898, -0.551, 10.086], [-3.498, 3.635, 10.086], [-9.095, 0.992, 10.086], [-7.696, 5.178, 10.086], [-11.894, -0.33, 10.086], [-10.495, 3.856, 10.086], [-14.692, -1.652, 10.086], [-13.293, 2.534, 10.086], [-16.791, -0.881, 8.443], [-15.392, 3.305, 8.443], [-13.993, 0.441, 8.443], [-19.59, -2.203, 8.443], [-18.191, 1.983, 8.443], [0.0, 0.0, 8.443], [-20.989, 0.661, 8.443], [-4.198, 1.542, 8.443], [-2.799, 5.729, 8.443], [-1.399, 2.864, 8.443], [-6.996, 0.22, 8.443], [-5.597, 4.407, 8.443], [-9.795, -1.102, 8.443], [-8.396, 3.085, 8.443], [-12.594, 4.627, 8.443], [-11.194, 1.763, 8.443], [-14.692, -1.652, 7.036], [-13.293, 2.534, 7.036], [-11.894, -0.33, 7.036], [-17.491, 4.076, 7.036], [-16.092, 1.212, 7.036], [-20.29, 2.754, 7.036], [-18.89, -0.11, 7.036], [-2.099, 0.771, 7.036], [-0.7, 4.957, 7.036], [-21.689, -1.432, 7.036], [-4.898, -0.551, 7.036], [-3.498, 3.635, 7.036], [-7.696, 5.178, 7.036], [-6.297, 2.314, 7.036], [-10.495, 3.856, 7.036], [-9.095, 0.992, 7.036]]}}, {"contact_thickness": "7 planes", "contact_strains": [0.0098, -0.0223], "area_A2": 157.85, "weight": 0.5, "values": {"electron_barrier_eV": 1.135, "hole_barrier_eV": 0.335, "work_function_of_slab_underside_eV": 4.209, "vacuum_level_change_on_adding_sheet_eV": 0.289, "rigid_work_of_separation_J_per_m2": 4.548, "spacing_between_outer_planes_A": 1.922}, "largest_force_eV_per_A": 0.079, "structure_from_learned_potential": {"cell_A": [[0.0, 7.051, 0.0], [-22.388, -3.525, 0.0], [0.0, 0.0, 28.471]], "symbols": ["Sb", "Sb", "Sb", "Sb", "Sb", "Sb", "Sb", "Sb", "Sb", "Sb", "Sb", "Sb", "Sb", "Sb", "Sb", "Sb", "Sb", "Sb", "Sb", "Sb", "Sb", "Sb", "W", "W", "W", "W", "W", "W", "W", "W", "W", "W", "W", "W", "W", "W", "W", "W", "W", "W", "W", "W", "W", "W", "W", "W", "W", "W", "W", "W", "W", "W", "W", "W", "W", "W", "W", "W", "W", "W", "W", "W", "W", "W", "W", "W", "W", "W", "W", "W", "W", "W", "W", "W", "W", "W", "W", "W", "W", "W", "W", "W", "W", "W", "W", "W", "W", "W", "W", "W", "W", "W", "W", "W", "W", "W", "W", "W", "W", "W", "W", "W", "W", "W", "W", "W", "W", "W", "W", "W", "W", "W", "W", "W", "W", "W", "W", "W", "W", "W", "W", "W", "W", "W", "W", "W", "W", "W", "W", "W", "W", "W", "W", "W"], "positions_A": [[-24.998, -1.612, 18.661], [-21.724, -1.238, 18.391], [-18.676, -0.155, 18.166], [-15.882, 1.316, 21.05], [-23.299, 1.743, 18.213], [-20.211, 2.878, 18.129], [-14.945, -1.503, 18.134], [-13.464, 2.798, 20.988], [-16.944, 2.865, 18.724], [-14.69, 5.76, 21.03], [-11.929, -0.374, 18.094], [-11.04, 1.576, 21.472], [-13.5, 2.457, 18.104], [-11.84, 5.989, 21.036], [-9.025, 1.033, 18.198], [-6.394, 0.106, 19.599], [-10.591, 3.843, 18.165], [-7.681, 5.049, 18.087], [-4.102, -1.398, 18.799], [-2.244, -0.106, 20.576], [-5.646, 2.55, 18.406], [-3.865, 3.514, 20.646], [-2.82, 5.728, 16.328], [-1.332, 2.898, 16.411], [0.019, 0.08, 16.373], [-5.563, 4.409, 16.334], [-4.124, 1.553, 16.338], [-8.39, 3.044, 16.359], [-6.914, 0.267, 16.436], [-12.689, 4.602, 16.411], [-11.229, 1.743, 16.39], [-9.782, -1.097, 16.406], [-15.474, 3.31, 16.417], [-14.004, 0.412, 16.32], [-18.146, 1.995, 16.393], [-16.817, -0.879, 16.285], [-20.943, 0.7, 16.426], [-19.636, -2.121, 16.354], [-0.69, 4.966, 14.84], [-21.687, -1.408, 14.828], [-20.299, 2.785, 14.846], [-3.475, 3.634, 14.837], [-2.076, 0.77, 14.841], [-6.286, 2.321, 14.847], [-4.9, -0.526, 14.842], [-10.49, 3.847, 14.853], [-9.081, 0.978, 14.848], [-7.673, 5.2, 14.844], [-13.304, 2.525, 14.807], [-11.898, -0.337, 14.835], [-16.086, 1.212, 14.839], [-14.689, -1.665, 14.787], [-18.909, -0.074, 14.815], [-17.508, 4.101, 14.83], [-20.989, 0.661, 13.231], [-19.59, -2.203, 13.231], [-18.191, 1.983, 13.231], [-1.399, 2.864, 13.231], [-22.388, 3.525, 13.231], [-4.198, 1.542, 13.231], [-2.799, 5.729, 13.231], [-8.396, 3.085, 13.231], [-6.996, 0.22, 13.231], [-5.597, 4.407, 13.231], [-11.194, 1.763, 13.231], [-9.795, -1.102, 13.231], [-13.993, 0.441, 13.231], [-12.594, 4.627, 13.231], [-16.791, -0.881, 13.231], [-15.392, 3.305, 13.231], [-18.89, -0.11, 11.637], [-17.491, 4.076, 11.637], [-16.092, 1.212, 11.637], [-21.689, -1.432, 11.637], [-20.29, 2.754, 11.637], [-2.099, 0.771, 11.637], [-0.7, 4.957, 11.637], [-6.297, 2.314, 11.637], [-4.898, -0.551, 11.637], [-3.498, 3.635, 11.637], [-9.095, 0.992, 11.637], [-7.696, 5.178, 11.637], [-11.894, -0.33, 11.637], [-10.495, 3.856, 11.637], [-14.692, -1.652, 11.637], [-13.293, 2.534, 11.637], [-16.791, -0.881, 10.071], [-15.392, 3.305, 10.071], [-13.993, 0.441, 10.071], [-19.59, -2.203, 10.071], [-18.191, 1.983, 10.071], [0.0, 0.0, 10.071], [-20.989, 0.661, 10.071], [-4.198, 1.542, 10.071], [-2.799, 5.729, 10.071], [-1.399, 2.864, 10.071], [-6.996, 0.22, 10.071], [-5.597, 4.407, 10.071], [-9.795, -1.102, 10.071], [-8.396, 3.085, 10.071], [-12.594, 4.627, 10.071], [-11.194, 1.763, 10.071], [-14.692, -1.652, 8.417], [-13.293, 2.534, 8.417], [-11.894, -0.33, 8.417], [-17.491, 4.076, 8.417], [-16.092, 1.212, 8.417], [-20.29, 2.754, 8.417], [-18.89, -0.11, 8.417], [-2.099, 0.771, 8.417], [-0.7, 4.957, 8.417], [-21.689, -1.432, 8.417], [-4.898, -0.551, 8.417], [-3.498, 3.635, 8.417], [-7.696, 5.178, 8.417], [-6.297, 2.314, 8.417], [-10.495, 3.856, 8.417], [-9.095, 0.992, 8.417], [-12.594, 4.627, 7.0], [-11.194, 1.763, 7.0], [-9.795, -1.102, 7.0], [-15.392, 3.305, 7.0], [-13.993, 0.441, 7.0], [-18.191, 1.983, 7.0], [-16.791, -0.881, 7.0], [-22.388, 3.525, 7.0], [-20.989, 0.661, 7.0], [-19.59, -2.203, 7.0], [-2.799, 5.729, 7.0], [-1.399, 2.864, 7.0], [-5.597, 4.407, 7.0], [-4.198, 1.542, 7.0], [-8.396, 3.085, 7.0], [-6.996, 0.22, 7.0]]}, "structure_after_dft": {"cell_A": [[0.0, 7.051, 0.0], [-22.388, -3.525, 0.0], [0.0, 0.0, 28.471]], "symbols": ["Sb", "Sb", "Sb", "Sb", "Sb", "Sb", "Sb", "Sb", "Sb", "Sb", "Sb", "Sb", "Sb", "Sb", "Sb", "Sb", "Sb", "Sb", "Sb", "Sb", "Sb", "Sb", "W", "W", "W", "W", "W", "W", "W", "W", "W", "W", "W", "W", "W", "W", "W", "W", "W", "W", "W", "W", "W", "W", "W", "W", "W", "W", "W", "W", "W", "W", "W", "W", "W", "W", "W", "W", "W", "W", "W", "W", "W", "W", "W", "W", "W", "W", "W", "W", "W", "W", "W", "W", "W", "W", "W", "W", "W", "W", "W", "W", "W", "W", "W", "W", "W", "W", "W", "W", "W", "W", "W", "W", "W", "W", "W", "W", "W", "W", "W", "W", "W", "W", "W", "W", "W", "W", "W", "W", "W", "W", "W", "W", "W", "W", "W", "W", "W", "W", "W", "W", "W", "W", "W", "W", "W", "W", "W", "W", "W", "W", "W", "W"], "positions_A": [[-24.958, -2.264, 18.4], [-21.759, -1.462, 18.269], [-18.615, -0.216, 18.238], [-15.925, 1.416, 21.009], [-23.215, 1.453, 18.064], [-20.121, 2.812, 18.25], [-14.991, -1.481, 18.062], [-13.503, 2.89, 20.911], [-16.961, 2.948, 18.734], [-14.701, 5.867, 20.94], [-11.908, -0.355, 18.027], [-10.949, 1.718, 21.138], [-13.56, 2.468, 18.086], [-11.856, 6.13, 20.854], [-9.013, 0.999, 18.239], [-6.322, -0.072, 19.683], [-10.573, 3.782, 18.236], [-7.645, 5.054, 18.079], [-4.228, -1.825, 18.665], [-0.726, -2.735, 20.795], [-5.816, 2.312, 18.174], [-3.292, 3.389, 20.678], [-2.797, 5.794, 16.385], [-1.367, 2.834, 16.313], [-0.003, -0.011, 16.319], [-5.554, 4.405, 16.319], [-4.156, 1.566, 16.228], [-8.401, 3.032, 16.368], [-6.929, 0.214, 16.446], [-12.654, 4.591, 16.394], [-11.209, 1.764, 16.35], [-9.785, -1.103, 16.381], [-15.469, 3.307, 16.369], [-13.992, 0.428, 16.297], [-18.182, 1.964, 16.366], [-16.841, -0.859, 16.237], [-20.954, 0.652, 16.422], [-19.616, -2.186, 16.314], [-0.694, 4.955, 14.83], [-21.678, -1.434, 14.83], [-20.297, 2.751, 14.849], [-3.48, 3.652, 14.816], [-2.073, 0.768, 14.801], [-6.309, 2.315, 14.819], [-4.904, -0.536, 14.825], [-10.496, 3.852, 14.853], [-9.085, 0.972, 14.857], [-7.688, 5.176, 14.85], [-13.302, 2.537, 14.82], [-11.896, -0.336, 14.823], [-16.096, 1.212, 14.81], [-14.691, -1.661, 14.805], [-18.908, -0.1, 14.817], [-17.51, 4.082, 14.819], [-20.989, 0.661, 13.228], [-19.59, -2.203, 13.228], [-18.191, 1.983, 13.228], [-1.399, 2.864, 13.228], [-22.388, 3.525, 13.228], [-4.198, 1.542, 13.228], [-2.799, 5.729, 13.228], [-8.396, 3.085, 13.228], [-6.996, 0.22, 13.228], [-5.597, 4.407, 13.228], [-11.194, 1.763, 13.228], [-9.795, -1.102, 13.228], [-13.993, 0.441, 13.228], [-12.594, 4.627, 13.228], [-16.791, -0.881, 13.228], [-15.392, 3.305, 13.228], [-18.89, -0.11, 11.657], [-17.491, 4.076, 11.657], [-16.092, 1.212, 11.657], [-21.689, -1.432, 11.657], [-20.29, 2.754, 11.657], [-2.099, 0.771, 11.657], [-0.7, 4.957, 11.657], [-6.297, 2.314, 11.657], [-4.898, -0.551, 11.657], [-3.498, 3.635, 11.657], [-9.095, 0.992, 11.657], [-7.696, 5.178, 11.657], [-11.894, -0.33, 11.657], [-10.495, 3.856, 11.657], [-14.692, -1.652, 11.657], [-13.293, 2.534, 11.657], [-16.791, -0.881, 10.079], [-15.392, 3.305, 10.079], [-13.993, 0.441, 10.079], [-19.59, -2.203, 10.079], [-18.191, 1.983, 10.079], [0.0, 0.0, 10.079], [-20.989, 0.661, 10.079], [-4.198, 1.542, 10.079], [-2.799, 5.729, 10.079], [-1.399, 2.864, 10.079], [-6.996, 0.22, 10.079], [-5.597, 4.407, 10.079], [-9.795, -1.102, 10.079], [-8.396, 3.085, 10.079], [-12.594, 4.627, 10.079], [-11.194, 1.763, 10.079], [-14.692, -1.652, 8.457], [-13.293, 2.534, 8.457], [-11.894, -0.33, 8.457], [-17.491, 4.076, 8.457], [-16.092, 1.212, 8.457], [-20.29, 2.754, 8.457], [-18.89, -0.11, 8.457], [-2.099, 0.771, 8.457], [-0.7, 4.957, 8.457], [-21.689, -1.432, 8.457], [-4.898, -0.551, 8.457], [-3.498, 3.635, 8.457], [-7.696, 5.178, 8.457], [-6.297, 2.314, 8.457], [-10.495, 3.856, 8.457], [-9.095, 0.992, 8.457], [-12.594, 4.627, 7.042], [-11.194, 1.763, 7.042], [-9.795, -1.102, 7.042], [-15.392, 3.305, 7.042], [-13.993, 0.441, 7.042], [-18.191, 1.983, 7.042], [-16.791, -0.881, 7.042], [-22.388, 3.525, 7.042], [-20.989, 0.661, 7.042], [-19.59, -2.203, 7.042], [-2.799, 5.729, 7.042], [-1.399, 2.864, 7.042], [-5.597, 4.407, 7.042], [-4.198, 1.542, 7.042], [-8.396, 3.085, 7.042], [-6.996, 0.22, 7.042]]}}], "notes_on_the_results": {"notes": ["in the first cell, the atoms of the sheet's lowest plane lie from 1.66 to 2.42 Å over the contact's top plane, and the barriers are means over places that differ by up to 0.68 eV", "in the second cell, the atoms of the sheet's lowest plane lie from 1.68 to 2.39 Å over the contact's top plane, and the barriers are means over places that differ by up to 0.63 eV", "a bond in the sheet has changed by over 10%, so the barriers only say where the free sheet's edges would lie"]}, "run_times": ["starting structure from the learned potential PET-MAD, 2 runs (118 to 134 atoms): 140 to 142 s each on 16 vCPUs (AMD EPYC, Intel Xeon).", "r²SCAN+rVV10 relaxation in our DFT code, 3 runs (118 to 134 atoms): 5,399 to 5,830 s each on 60 vCPUs (AMD EPYC, Intel Xeon).", "r²SCAN+rVV10 single point in our DFT code, 2 runs (118 to 134 atoms): 283 to 527 s each on 60 vCPUs (Intel Xeon).", "r²SCAN+rVV10 single points on the whole and its two parts in our DFT code, 2 runs (118 to 134 atoms): 423 to 477 s each on 60 vCPUs (AMD EPYC, Intel Xeon)."]}